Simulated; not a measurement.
{"formula": "La4SnS3", "space_group": "I4/mmm", "property": "Bader charges", "method": {"name": "r²SCAN+rVV10, with Bader's analysis of the density", "program": "our DFT code", "known_error": "In our tests on over 100 crystals, our DFT code's and VASP's mean charges of an element differed by 0.01 e in the median, and by about 0.3 e at most, in perchlorates, where our DFT code's match a calculation with all the electrons."}, "notes": ["Sites are numbered by element in the order of the structure's list, and are given only where an element's atoms differ by 0.05 e or more.", "A Bader charge is not an oxidation state: in a salt it's usually smaller, and in an alloy it also counts how the atoms share the space.", "Our own script averages the atoms' charges, and gives any maximum of the density on a bond between two like atoms of a non-metal or metalloid to those atoms.", "Electrons between the atoms, as in an electride, count as an atom's unless the density has a maximum there.", "The values leave out spin–orbit coupling."], "structure": {"cell": {"a": 6.075, "c": 12.11}, "sites": [["La", "4c", 0, 0.5, 0], ["La", "4e", 0, 0, 0.2589], ["Sn", "2a", 0, 0, 0], ["S", "2b", 0, 0, 0.5], ["S", "4d", 0, 0.5, 0.25]], "relaxed_in": "r²SCAN+rVV10", "starting_structure": "a calculated one from the Alexandria database"}, "values": {"mean_charges_e": {"La": 1.57, "Sn": -1.74, "S": -1.52}, "charges_of_unlike_sites_e": {"La1": 1.52, "La2": 1.62}, "mean_basin_volumes_Å3": {"La": 23.5, "Sn": 39.6, "S": 30.0}}, "ground_state": {"method": "r²SCAN+rVV10", "program": "our DFT code", "energy_above_hull_meV_per_atom": 50, "magnetic_order": "none"}, "run_times": {"this_property": ["Our DFT code, r²SCAN+rVV10 single point with Bader charges (8 atoms, 392 k-points): 24 s on 4 vCPUs (AMD EPYC)."]}}